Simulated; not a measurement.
{"formula": "Sr2Bi2O7", "space_group": "Imma", "property": "spin–orbit splittings at the band edges", "method": {"name": "r²SCAN with spin–orbit coupling", "program": "dft", "known_error": "In our tests on 11 semiconductors with no atom heavier than tellurium, r²SCAN's split-off energies were typically 5% under the measured ones (in Carrier and Wei, arXiv:cond-mat/0403409), while its gaps are usually too narrow, and its spin splittings have had only one test against measurement (Sakano et al., arXiv:1205.3005)."}, "notes": ["The bands, and so the gap, were made self-consistent with spin–orbit coupling, with no atom moved.", "The crystal has an inversion, which with time reversal keeps every level twofold, so no band's spins are split.", "Coordinates of k are in the reciprocal axes of the conventional cell."], "values": {"r²SCAN_gap_without_the_coupling_eV": 0.79, "r²SCAN_gap_with_the_coupling_eV": 0.83, "valence_top_at": "near k = (0, 0, 0.35)", "conduction_bottom_at": "Γ", "valence_spin_splitting_meV": 0, "valence_spin_splitting_coefficient_α_eV_Å": 0, "conduction_spin_splitting_meV": 0, "conduction_spin_splitting_coefficient_α_eV_Å": 0}, "structure": {"cell": {"a": 7.813, "b": 10.811, "c": 7.893}, "sites": [["Sr", "4a", 0, 0, 0], ["Sr", "4c", 0.25, 0.25, 0.25], ["Bi", "4b", 0, 0, 0.5], ["Bi", "4d", 0.25, 0.25, 0.75], ["O", "4e", 0, 0.25, 0.8527], ["O", "8h", 0, 0.0948, 0.2746], ["O", "16j", 0.2114, 0.1186, 0.5599]], "relaxed_in": "r²SCAN", "starting_structure": "a guess, made by putting other elements into another crystal's structure, and relaxing or resizing it with learned potentials"}, "ground_state": {"method": "r²SCAN", "program": "dft", "energy_above_hull_meV_per_atom": 0, "magnetic_order": "none"}, "notes_on_the_results": {"notes": ["Without the coupling, neither edge is a threefold level that lies clear of the other bands, so no split-off energy is given.", "The remaining notes are on the crystal's structure and ground state.", "At its size, the gap in r²SCAN is typically 20 to 40% too narrow, by our tests, and can be under half the real one."]}, "run_times": {"this_property": ["r²SCAN+SOC single point with band energies (22 atoms, 48 k-points, with a search for the band edges over many further k-points): 6.1 min on 16 vCPUs (AMD EPYC)."]}}